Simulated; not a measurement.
{"formula": "La3PtGa5O14", "space_group": "P321", "property": "second-order optical susceptibility", "method": {"name": "r²SCAN perturbation theory to third order, for the electrons at low frequency with the ions held", "program": "The DFT code, with our own scripts for the figures over directions", "known_error": "In our tests on 17 crystals with gaps over 1.5 eV in r²SCAN, a main entry was typically 15% from the one measured with infrared light and at worst 3 times it, in NaNO₂, and small entries were far rougher."}, "notes": ["The response has local fields but no excitons, and keeps r²SCAN's own gap, which is about 2.9 eV on its k-mesh, though a mesh can miss the band edges.", "d is half of χ⁽²⁾, in Voigt's notation with x along a and z along c. Symmetry, and Kleinman's at low frequency, gives the entries that aren't listed, and all change sign in the inverted crystal.", "A powder's d is Kurtz and Perry's root mean square over orientations, which ignores phase matching. The largest d is a size, without its sign.", "Miller's ratio is the powder's d over the cube of the mean linear susceptibility.", "The values leave out spin–orbit coupling.", "The remaining notes are on the crystal's structure and ground state.", "In our tests on compounds of Rh, Ir, Pd, Pt or Au with oxygen or a halogen, the gap in r²SCAN was typically 30 to 50% narrower than HSE06's, which may itself be too wide.", "With spin–orbit coupling a gap in r²SCAN is usually too narrow, so it needn't be nearer the real one than the gap without."], "caution": "Some of these results are doubtful; see the notes after them.", "structure": {"cell": {"a": 8.234, "c": 5.187}, "sites": [["La", "3e", 0.422, 0, 0], ["Pt", "1a", 0, 0, 0], ["Ga", "2d", "1/3", "2/3", 0.4696], ["Ga", "3f", 0.7567, 0, 0.5], ["O", "2d", "1/3", "2/3", 0.8179], ["O", "6g", 0.0833, 0.2217, 0.7605], ["O", "6g", 0.1472, 0.6893, 0.3044]], "relaxed_in": "r²SCAN", "starting_structure": "a guess, made by putting other elements into another crystal's structure, and relaxing or resizing it with learned potentials"}, "values": {"powder_d_pm_per_V": 1.94, "largest_d_with_pump_and_harmonic_polarised_alike_pm_per_V": 2.81, "light_polarised_for_that_d": "along a", "d_pm_per_V": {"d11": -2.81}, "refractive_indices_for_light_polarised": {"across c": 2.006, "along c": 2.058}, "miller_ratio_pm_per_V": 0.065}, "ground_state": {"method": "r²SCAN", "program": "dft", "energy_above_hull_meV_per_atom": 0, "magnetic_order": "none"}, "notes_on_the_results": {"notes": ["A polar vibration, at 14i cm⁻¹, is too near zero to tell whether the crystal would distort."]}, "run_times": {"this_property": ["r²SCAN DFPT Raman tensors and χ⁽²⁾ with their ground state (23 atoms, 45 k-points, further k-points of its own for the field's response): 97 s on 16 vCPUs (AMD EPYC)."]}}